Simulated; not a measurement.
{"formula": "Pa3Pd2Si4", "space_group": "C2/m", "property": "plasma frequency and Fermi velocity", "method": {"name": "r²SCAN", "program": "The DFT code and BoltzTraP2 26.3.1", "known_error": "In our tests on 28 metals, its plasma frequencies missed the measured ones by 13% in the median and were mostly too high, most of all in the magnets Fe and FeSn, at 1.7 and 2.6 times the measured."}, "notes": ["BoltzTraP2 interpolated the bands from 2664 irreducible k-points. The sums over the Fermi surface are at 300 K, without spin–orbit coupling. The plasma frequency is Drude's, unscreened. All electrons are taken to have one mean free path λ, which isn't calculated. Correlations that make electrons heavier are left out.", "In reality an actinide's 5f bands are much changed by spin–orbit coupling and by correlation, which are left out, so these figures are only a rough guide wherever those bands reach the Fermi level.", "The remaining notes are on the crystal's structure and ground state.", "Few compounds of Pa have been made, so a missing competing phase is likelier than usual.", "DFT can miss strong correlation in the 5f bands of protactinium, so the real states at the Fermi level may be quite different."], "values": {"plasma_frequency_eV": 1.92, "rms_fermi_velocity_1e5_m_per_s": 1.83, "resistivity_times_mean_free_path_1e-16_ohm_m2": 26.4, "lowest_plasma_frequency_eV": 1.48, "highest_plasma_frequency_eV": 2.18, "resistivity_times_mean_free_path_along_best_axis_1e-16_ohm_m2": 21.9, "resistivity_times_mean_free_path_along_worst_axis_1e-16_ohm_m2": 38.3}, "structure": {"cell": {"a": 10.563, "b": 4.138, "c": 8.118, "beta": 103.05}, "sites": [["Pa", "2a", 0, 0, 0], ["Pa", "4i", 0.3362, 0, 0.3238], ["Pd", "4i", 0.3823, 0, 0.7148], ["Si", "4i", 0.0601, 0, 0.396], ["Si", "4i", 0.278, 0, 0.9478]], "relaxed_in": "r²SCAN", "starting_structure": "a calculated one from the Alexandria database"}, "ground_state": {"method": "r²SCAN", "program": "dft", "energy_above_hull_meV_per_atom": 0, "magnetic_order": "none"}, "notes_on_the_results": {"notes": ["The plasma frequency is 2.18 eV along b, 2.03 at 17° from the normal to the bc plane and 1.48 at 17° from c, with a root mean square of 1.92. On their own k-mesh, these sums have 0.81 states per eV and atom at the Fermi level.", "The resistivity times λ is 21.9 × 10⁻¹⁶ Ω m² at 18° from the normal to the bc plane, 23.8 along b and 38.3 at 18° from c, with a harmonic mean of 26.4."]}, "run_times": {"this_property": ["r²SCAN single point with band energies, 8 runs (9 atoms, 288 k-points): from 8 s (bands at 134 k-points) to 2.4 min (bands at 1,332 k-points) on 16 vCPUs, summing to 6.3 min.", "BoltzTraP2, band interpolation and Boltzmann transport, 4 runs (9 atoms, 8 bands): from 4 s (134 irreducible k-points) to 32 s (2,664 irreducible k-points) on 4 vCPUs (Intel Xeon), summing to 47 s.", "Together these used 1.7 vCPU-hours."]}}